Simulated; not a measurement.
{"formula": "CoS", "space_group": "P6_3/m", "property": "altermagnetism and spin splitting", "method": {"name": "r²SCAN", "program": "dft", "known_error": "Its classing of a given order agreed with a second analysis for all 137 antiferromagnets in our tests, so it is as sure as the calculated order and structure."}, "notes": ["In the calculated order, spins are opposed in all of the Co–Co pairs at 2.58 Å and in none at 3.68 Å. The real crystal's pattern can be another.", "The remaining notes are on the crystal's structure and ground state.", "Without a U, r²SCAN can turn an insulating sulfide or selenide with moments into a metal, as r²SCAN did GaV₄S₈ in our tests, though most such metals had no gap in HSE06 either.", "r²SCAN can give a metal moments that are too large, or that the real one lacks, and can choose the wrong order."], "caution": "The crystal's structure or ground state is in some doubt; see the notes after the results.", "values": {"is_altermagnet": false, "largest_spin_moment_within_a_sphere_μB": 1.46}, "structure": {"cell": {"a": 8.368, "c": 3.682}, "sites": [["Co", "6h", 0.0462, 0.4231, 0.25], ["S", "6h", 0.1028, 0.7092, 0.25]], "relaxed_in": "r²SCAN", "starting_structure": "a calculated one from the Alexandria database"}, "ground_state": {"method": "r²SCAN", "program": "dft", "energy_above_hull_meV_per_atom": 129, "magnetic_order": "antiferromagnetic"}, "notes_on_the_results": {"notes": ["It isn't an altermagnet, since an inversion takes one spin's atoms to the other's, which makes the two spins' bands the same at every k-point. None of the orders that were searched is one.", "The remaining notes are on the crystal's structure and ground state.", "The crystal lies 129 meV per atom above another structure of this formula, one from our own calculations in space group F-43m."]}}